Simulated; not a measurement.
{"series": "A molecule breaks one of a surface atom's bonds (the proton's relay: none; the surface: amorphous SiO₂ with 4.1 OH per nm²; the site: 2; the bond: to *O (a back bond); the atom's end groups: F₃; the atom's bonds to the solid: 1; the earlier steps: 1 × HF)", "what_changes": "the etchant", "about": "These values are gathered from the members' own records, and the series may have further members that aren't given here. A pair of members is compared in the methods that have both. The methods disagree on it if two put it in opposite orders, each by more than any stated margin, and it's otherwise too close to tell if one is within that margin. Signs are counted likewise. A percentage is null where the mean size is within the margin. Agreement between methods doesn't show that they're right.", "quantities": [{"quantity": "the barrier from the lowest earlier minimum on the surface to the saddle, in eV", "methods_and_checks": ["Plane-wave PAW DFT on slabs in the DFT code, with no zero-point terms. A learned potential proposed the structures, r²SCAN+rVV10 converged them, and any other method is a single point on those. Where 17 saddles from the same search were set against experiments, mostly for small molecules on silicon and metals, r²SCAN+rVV10's energy from the gas was off by 0.38 eV on average (70% of their mean size), and too low in 16. Against seven measured activation energies of eliminations from silanes, halodisilanes and germanes in the gas, r²SCAN+rVV10 with zero-point terms was off by 0.18 eV on average (8%), and missed our mark on the changes between like reactions (0.28 eV off, or about 100% of their mean size). On those molecules ωB97M-V (7%) and CCSD(T) (5%) met our marks. The highest step of one atom's removal didn't predict the measured activation energies of eight whole etches of Si and SiO₂, and missed our mark. Three of those, all by halogens or their atoms, had a stage for which no path to a stable product was found, and the other five were off by 0.8 eV on average (about 80%). RPBE has no dispersion term, so can put a state that dispersion binds, as it does a large adsorbed molecule, far too high. The methods' agreement is therefore also counted without it. A value “on a cluster” is a hybrid's on the slab, corrected to the named method on a cluster that is cut from it, and so isn't independent of that hybrid's."], "members": [{"member": "HCl", "note": "Its own record lists a doubt.", "r²SCAN+rVV10": 1.48, "CCSD(T) on a cluster": 1.66, "HSE06-D3(BJ)": 1.55, "rev-vdW-DF2": 1.45, "RPBE": 1.56, "ωB97M-V": 1.54}, {"member": "HF", "note": "Only a part of the step has a saddle."}, {"member": "H₂O", "note": "Its own record lists a doubt.", "r²SCAN+rVV10": 1.19, "CCSD(T) on a cluster": 1.44, "HSE06-D3(BJ)": 1.23, "rev-vdW-DF2": 1.15, "RPBE": 1.33, "ωB97M-V": 1.32}], "agreement": {"margin": 0.03, "all methods but CCSD(T) on a cluster and RPBE": {"on_each_member's_sign": {"agree": 2, "disagree": 0}, "on_each_pair's_order": {"agree": 1, "disagree": 0}}, "all methods": {"on_each_member's_sign": {"agree": 2, "disagree": 0}, "on_each_pair's_order": {"agree": 1, "disagree": 0}}, "HSE06-D3(BJ) against r²SCAN+rVV10": {"on_each_member's_sign": {"agree": 2, "disagree": 0}, "on_each_pair's_order": {"agree": 1, "disagree": 0}, "mean_difference": 0.055, "mean_absolute_difference_as_percent_of_the_mean_size": 4.1, "mean_absolute_difference_in_changes_between_members_as_percent_of_their_mean_size": 10.3}, "rev-vdW-DF2 against r²SCAN+rVV10": {"on_each_member's_sign": {"agree": 2, "disagree": 0}, "on_each_pair's_order": {"agree": 1, "disagree": 0}, "mean_difference": -0.035, "mean_absolute_difference_as_percent_of_the_mean_size": 2.6, "mean_absolute_difference_in_changes_between_members_as_percent_of_their_mean_size": 3.4}, "ωB97M-V against r²SCAN+rVV10": {"on_each_member's_sign": {"agree": 2, "disagree": 0}, "on_each_pair's_order": {"agree": 1, "disagree": 0}, "mean_difference": 0.095, "mean_absolute_difference_as_percent_of_the_mean_size": 7.1, "mean_absolute_difference_in_changes_between_members_as_percent_of_their_mean_size": 24.1}, "CCSD(T) on a cluster against r²SCAN+rVV10": {"on_each_member's_sign": {"agree": 2, "disagree": 0}, "on_each_pair's_order": {"agree": 1, "disagree": 0}, "mean_difference": 0.215, "mean_absolute_difference_as_percent_of_the_mean_size": 16.1, "mean_absolute_difference_in_changes_between_members_as_percent_of_their_mean_size": 24.1}, "RPBE against r²SCAN+rVV10": {"on_each_member's_sign": {"agree": 2, "disagree": 0}, "on_each_pair's_order": {"agree": 1, "disagree": 0}, "mean_difference": 0.11, "mean_absolute_difference_as_percent_of_the_mean_size": 8.2, "mean_absolute_difference_in_changes_between_members_as_percent_of_their_mean_size": 20.7}}}, {"quantity": "the largest rise on the whole way from the reactants to the products, any desorption included, in eV", "methods_and_checks": ["Plane-wave PAW DFT on slabs in the DFT code, with no zero-point terms. A learned potential proposed the structures, r²SCAN+rVV10 converged them, and any other method is a single point on those. Where 17 saddles from the same search were set against experiments, mostly for small molecules on silicon and metals, r²SCAN+rVV10's energy from the gas was off by 0.38 eV on average (70% of their mean size), and too low in 16. Against seven measured activation energies of eliminations from silanes, halodisilanes and germanes in the gas, r²SCAN+rVV10 with zero-point terms was off by 0.18 eV on average (8%), and missed our mark on the changes between like reactions (0.28 eV off, or about 100% of their mean size). On those molecules ωB97M-V (7%) and CCSD(T) (5%) met our marks. The highest step of one atom's removal didn't predict the measured activation energies of eight whole etches of Si and SiO₂, and missed our mark. Three of those, all by halogens or their atoms, had a stage for which no path to a stable product was found, and the other five were off by 0.8 eV on average (about 80%). RPBE has no dispersion term, so can put a state that dispersion binds, as it does a large adsorbed molecule, far too high. The methods' agreement is therefore also counted without it. A value “on a cluster” is a hybrid's on the slab, corrected to the named method on a cluster that is cut from it, and so isn't independent of that hybrid's."], "members": [{"member": "HCl", "note": "Its own record lists a doubt.", "r²SCAN+rVV10": 1.48, "CCSD(T) on a cluster": 1.66, "HSE06-D3(BJ)": 1.55, "rev-vdW-DF2": 1.45, "RPBE": 1.56, "ωB97M-V": 1.54}, {"member": "HF", "note": "Only a part of the step has a saddle."}, {"member": "H₂O", "note": "Its own record lists a doubt.", "r²SCAN+rVV10": 1.19, "CCSD(T) on a cluster": 1.44, "HSE06-D3(BJ)": 1.23, "rev-vdW-DF2": 1.15, "RPBE": 1.33, "ωB97M-V": 1.32}], "agreement": {"margin": 0.03, "all methods but CCSD(T) on a cluster and RPBE": {"on_each_member's_sign": {"agree": 2, "disagree": 0}, "on_each_pair's_order": {"agree": 1, "disagree": 0}}, "all methods": {"on_each_member's_sign": {"agree": 2, "disagree": 0}, "on_each_pair's_order": {"agree": 1, "disagree": 0}}, "HSE06-D3(BJ) against r²SCAN+rVV10": {"on_each_member's_sign": {"agree": 2, "disagree": 0}, "on_each_pair's_order": {"agree": 1, "disagree": 0}, "mean_difference": 0.055, "mean_absolute_difference_as_percent_of_the_mean_size": 4.1, "mean_absolute_difference_in_changes_between_members_as_percent_of_their_mean_size": 10.3}, "rev-vdW-DF2 against r²SCAN+rVV10": {"on_each_member's_sign": {"agree": 2, "disagree": 0}, "on_each_pair's_order": {"agree": 1, "disagree": 0}, "mean_difference": -0.035, "mean_absolute_difference_as_percent_of_the_mean_size": 2.6, "mean_absolute_difference_in_changes_between_members_as_percent_of_their_mean_size": 3.4}, "ωB97M-V against r²SCAN+rVV10": {"on_each_member's_sign": {"agree": 2, "disagree": 0}, "on_each_pair's_order": {"agree": 1, "disagree": 0}, "mean_difference": 0.095, "mean_absolute_difference_as_percent_of_the_mean_size": 7.1, "mean_absolute_difference_in_changes_between_members_as_percent_of_their_mean_size": 24.1}, "CCSD(T) on a cluster against r²SCAN+rVV10": {"on_each_member's_sign": {"agree": 2, "disagree": 0}, "on_each_pair's_order": {"agree": 1, "disagree": 0}, "mean_difference": 0.215, "mean_absolute_difference_as_percent_of_the_mean_size": 16.1, "mean_absolute_difference_in_changes_between_members_as_percent_of_their_mean_size": 24.1}, "RPBE against r²SCAN+rVV10": {"on_each_member's_sign": {"agree": 2, "disagree": 0}, "on_each_pair's_order": {"agree": 1, "disagree": 0}, "mean_difference": 0.11, "mean_absolute_difference_as_percent_of_the_mean_size": 8.2, "mean_absolute_difference_in_changes_between_members_as_percent_of_their_mean_size": 20.7}}}, {"quantity": "the saddle's energy from the gas, in eV", "methods_and_checks": ["Plane-wave PAW DFT on slabs in the DFT code, with no zero-point terms. A learned potential proposed the structures, r²SCAN+rVV10 converged them, and any other method is a single point on those. Where 17 saddles from the same search were set against experiments, mostly for small molecules on silicon and metals, r²SCAN+rVV10's energy from the gas was off by 0.38 eV on average (70% of their mean size), and too low in 16. Against seven measured activation energies of eliminations from silanes, halodisilanes and germanes in the gas, r²SCAN+rVV10 with zero-point terms was off by 0.18 eV on average (8%), and missed our mark on the changes between like reactions (0.28 eV off, or about 100% of their mean size). On those molecules ωB97M-V (7%) and CCSD(T) (5%) met our marks. The highest step of one atom's removal didn't predict the measured activation energies of eight whole etches of Si and SiO₂, and missed our mark. Three of those, all by halogens or their atoms, had a stage for which no path to a stable product was found, and the other five were off by 0.8 eV on average (about 80%). RPBE has no dispersion term, so can put a state that dispersion binds, as it does a large adsorbed molecule, far too high. The methods' agreement is therefore also counted without it. A value “on a cluster” is a hybrid's on the slab, corrected to the named method on a cluster that is cut from it, and so isn't independent of that hybrid's."], "members": [{"member": "HCl", "note": "Its own record lists a doubt.", "r²SCAN+rVV10": 0.93, "CCSD(T) on a cluster": 1.23, "HSE06-D3(BJ)": 1.01, "rev-vdW-DF2": 0.95, "RPBE": 1.41, "ωB97M-V": 1.09}, {"member": "HF", "note": "Only a part of the step has a saddle."}, {"member": "H₂O", "note": "Its own record lists a doubt.", "r²SCAN+rVV10": 0.38, "CCSD(T) on a cluster": 0.7, "HSE06-D3(BJ)": 0.45, "rev-vdW-DF2": 0.39, "RPBE": 0.92, "ωB97M-V": 0.57}], "agreement": {"margin": 0.03, "all methods but CCSD(T) on a cluster and RPBE": {"on_each_member's_sign": {"agree": 2, "disagree": 0}, "on_each_pair's_order": {"agree": 1, "disagree": 0}}, "all methods": {"on_each_member's_sign": {"agree": 2, "disagree": 0}, "on_each_pair's_order": {"agree": 1, "disagree": 0}}, "HSE06-D3(BJ) against r²SCAN+rVV10": {"on_each_member's_sign": {"agree": 2, "disagree": 0}, "on_each_pair's_order": {"agree": 1, "disagree": 0}, "mean_difference": 0.075, "mean_absolute_difference_as_percent_of_the_mean_size": 11.5, "mean_absolute_difference_in_changes_between_members_as_percent_of_their_mean_size": 1.8}, "rev-vdW-DF2 against r²SCAN+rVV10": {"on_each_member's_sign": {"agree": 2, "disagree": 0}, "on_each_pair's_order": {"agree": 1, "disagree": 0}, "mean_difference": 0.015, "mean_absolute_difference_as_percent_of_the_mean_size": 2.3, "mean_absolute_difference_in_changes_between_members_as_percent_of_their_mean_size": 1.8}, "ωB97M-V against r²SCAN+rVV10": {"on_each_member's_sign": {"agree": 2, "disagree": 0}, "on_each_pair's_order": {"agree": 1, "disagree": 0}, "mean_difference": 0.175, "mean_absolute_difference_as_percent_of_the_mean_size": 26.7, "mean_absolute_difference_in_changes_between_members_as_percent_of_their_mean_size": 5.5}, "CCSD(T) on a cluster against r²SCAN+rVV10": {"on_each_member's_sign": {"agree": 2, "disagree": 0}, "on_each_pair's_order": {"agree": 1, "disagree": 0}, "mean_difference": 0.31, "mean_absolute_difference_as_percent_of_the_mean_size": 47.3, "mean_absolute_difference_in_changes_between_members_as_percent_of_their_mean_size": 3.6}, "RPBE against r²SCAN+rVV10": {"on_each_member's_sign": {"agree": 2, "disagree": 0}, "on_each_pair's_order": {"agree": 1, "disagree": 0}, "mean_difference": 0.51, "mean_absolute_difference_as_percent_of_the_mean_size": 77.9, "mean_absolute_difference_in_changes_between_members_as_percent_of_their_mean_size": 10.9}}}, {"quantity": "the adsorption energy, in eV", "methods_and_checks": ["Plane-wave PAW DFT on slabs in the DFT code, with no zero-point terms. A learned potential proposed the structures, r²SCAN+rVV10 converged them, and any other method is a single point on those. Where 17 saddles from the same search were set against experiments, mostly for small molecules on silicon and metals, r²SCAN+rVV10's energy from the gas was off by 0.38 eV on average (70% of their mean size), and too low in 16. Against seven measured activation energies of eliminations from silanes, halodisilanes and germanes in the gas, r²SCAN+rVV10 with zero-point terms was off by 0.18 eV on average (8%), and missed our mark on the changes between like reactions (0.28 eV off, or about 100% of their mean size). On those molecules ωB97M-V (7%) and CCSD(T) (5%) met our marks. The highest step of one atom's removal didn't predict the measured activation energies of eight whole etches of Si and SiO₂, and missed our mark. Three of those, all by halogens or their atoms, had a stage for which no path to a stable product was found, and the other five were off by 0.8 eV on average (about 80%). RPBE has no dispersion term, so can put a state that dispersion binds, as it does a large adsorbed molecule, far too high. The methods' agreement is therefore also counted without it. A value “on a cluster” is a hybrid's on the slab, corrected to the named method on a cluster that is cut from it, and so isn't independent of that hybrid's."], "members": [{"member": "HCl", "note": "Its own record lists a doubt.", "r²SCAN+rVV10": -0.55, "CCSD(T) on a cluster": -0.44, "HSE06-D3(BJ)": -0.54, "rev-vdW-DF2": -0.5, "RPBE": -0.16, "ωB97M-V": -0.45}, {"member": "HF", "note": "Its own record lists a doubt.", "r²SCAN+rVV10": -0.77, "CCSD(T) on a cluster": -0.67, "HSE06-D3(BJ)": -0.71, "rev-vdW-DF2": -0.69, "RPBE": -0.39, "ωB97M-V": -0.68}, {"member": "H₂O", "note": "Its own record lists a doubt.", "CCSD(T) on a cluster": -0.74, "HSE06-D3(BJ)": -0.78, "rev-vdW-DF2": -0.75, "RPBE": -0.42, "ωB97M-V": -0.75}]}, {"quantity": "the reaction energy, in eV", "methods_and_checks": ["Plane-wave PAW DFT on slabs in the DFT code, with no zero-point terms. A learned potential proposed the structures, r²SCAN+rVV10 converged them, and any other method is a single point on those. Where 17 saddles from the same search were set against experiments, mostly for small molecules on silicon and metals, r²SCAN+rVV10's energy from the gas was off by 0.38 eV on average (70% of their mean size), and too low in 16. Against seven measured activation energies of eliminations from silanes, halodisilanes and germanes in the gas, r²SCAN+rVV10 with zero-point terms was off by 0.18 eV on average (8%), and missed our mark on the changes between like reactions (0.28 eV off, or about 100% of their mean size). On those molecules ωB97M-V (7%) and CCSD(T) (5%) met our marks. The highest step of one atom's removal didn't predict the measured activation energies of eight whole etches of Si and SiO₂, and missed our mark. Three of those, all by halogens or their atoms, had a stage for which no path to a stable product was found, and the other five were off by 0.8 eV on average (about 80%). RPBE has no dispersion term, so can put a state that dispersion binds, as it does a large adsorbed molecule, far too high. The methods' agreement is therefore also counted without it. A value “on a cluster” is a hybrid's on the slab, corrected to the named method on a cluster that is cut from it, and so isn't independent of that hybrid's."], "members": [{"member": "HCl", "note": "Its own record lists a doubt. It's to the lowest product found. The path's own is +0.45 eV in r²SCAN+rVV10.", "r²SCAN+rVV10": 0.4, "CCSD(T) on a cluster": 0.49, "HSE06-D3(BJ)": 0.37, "rev-vdW-DF2": 0.29, "RPBE": -0.08, "ωB97M-V": 0.42}, {"member": "HF", "note": "Its own record lists a doubt. It's to the lowest product found. The path's own is -0.03 eV in r²SCAN+rVV10.", "r²SCAN+rVV10": -0.16, "CCSD(T) on a cluster": -0.12, "HSE06-D3(BJ)": -0.12, "rev-vdW-DF2": -0.22, "RPBE": -0.53, "ωB97M-V": -0.12}, {"member": "H₂O", "note": "Its own record lists a doubt. It's to the lowest product found. The path's own is +0.33 eV in r²SCAN+rVV10.", "r²SCAN+rVV10": 0.2, "CCSD(T) on a cluster": 0.24, "HSE06-D3(BJ)": 0.21, "rev-vdW-DF2": 0.11, "RPBE": -0.19, "ωB97M-V": 0.22}], "agreement": {"margin": 0.03, "all methods but CCSD(T) on a cluster and RPBE": {"on_each_member's_sign": {"agree": 3, "disagree": 0}, "on_each_pair's_order": {"agree": 3, "disagree": 0}}, "all methods": {"on_each_member's_sign": {"agree": 1, "disagree": 2}, "on_each_pair's_order": {"agree": 3, "disagree": 0}}, "HSE06-D3(BJ) against r²SCAN+rVV10": {"on_each_member's_sign": {"agree": 3, "disagree": 0}, "on_each_pair's_order": {"agree": 3, "disagree": 0}, "mean_difference": 0.00667, "mean_absolute_difference_as_percent_of_the_mean_size": 10.5, "mean_absolute_difference_in_changes_between_members_as_percent_of_their_mean_size": 12.5}, "rev-vdW-DF2 against r²SCAN+rVV10": {"on_each_member's_sign": {"agree": 3, "disagree": 0}, "on_each_pair's_order": {"agree": 3, "disagree": 0}, "mean_difference": -0.0867, "mean_absolute_difference_as_percent_of_the_mean_size": 34.2, "mean_absolute_difference_in_changes_between_members_as_percent_of_their_mean_size": 8.9}, "ωB97M-V against r²SCAN+rVV10": {"on_each_member's_sign": {"agree": 3, "disagree": 0}, "on_each_pair's_order": {"agree": 3, "disagree": 0}, "mean_difference": 0.0267, "mean_absolute_difference_as_percent_of_the_mean_size": 10.5, "mean_absolute_difference_in_changes_between_members_as_percent_of_their_mean_size": 3.6}, "CCSD(T) on a cluster against r²SCAN+rVV10": {"on_each_member's_sign": {"agree": 3, "disagree": 0}, "on_each_pair's_order": {"agree": 3, "disagree": 0}, "mean_difference": 0.0567, "mean_absolute_difference_as_percent_of_the_mean_size": 22.4, "mean_absolute_difference_in_changes_between_members_as_percent_of_their_mean_size": 8.9}, "RPBE against r²SCAN+rVV10": {"on_each_member's_sign": {"agree": 1, "disagree": 2}, "on_each_pair's_order": {"agree": 3, "disagree": 0}, "mean_difference": -0.413, "mean_absolute_difference_as_percent_of_the_mean_size": 163.2, "mean_absolute_difference_in_changes_between_members_as_percent_of_their_mean_size": 19.6}}}]}